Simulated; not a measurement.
{"formula": "MnSc2Se4", "space_group": "Fd-3m", "property": "surface energy and band edges", "of": {"face": "(1 0 0)", "terminations": ["half a plane of Mn, with Sc2Se4 at 1.39 Å beneath it as cut", "half a plane of Mn, with Sc2Se4 at 1.39 Å beneath it as cut"]}, "method": {"name": "r²SCAN on a slab, with HSE06 for the band edges that are marked so", "program": "dft", "known_error": "Magnets with a gap are untested, and on ten faces of other crystals ionisation energies were on average 0.8 eV too low in r²SCAN and 0.4 eV off in HSE06, and up to 1.7 and 1.1 too low."}, "notes": ["Those differ slightly, which adds to the error of any difference between the runs, and can by itself fail a check.", "The slab was started in the crystal's magnetic order, and no other was tried at the face.", "The band edges are the crystal's own, and leave out the face's states in the gap, which either side may hold.", "The moments are sizes, for each element's outermost atoms, however deep those lie. Each is within a sphere whose radius is about 0.4 of its atom's shortest bond, so a change in that bond at the face changes the value by that alone.", "The cut leaves half of one plane on each side, and a face that ends in a whole plane can have very different values.", "The cut breaks 6.5 Sc–Se (2.71 Å) and 3.2 Mn–Se (2.53 Å) bonds per nm², for the two new faces together.", "The slab's two sides end in the same planes, but their atoms may lie differently, so its energy and stress are their means, and any pair of numbers has one for each.", "The slab's atoms weren't shaken in DFT, so any distortion that orders the orbitals at the face may have been missed. In our tests with a U on six faces whose ions have a choice of orbitals, shaking lowered two surface energies, by 12 and 23%.", "The slab is bare and stoichiometric. A learned potential (PET-OMat) chose its cut and starting positions, from which r²SCAN relaxed it, with its middle held. A reconstruction may have been missed.", "The remaining notes are on the crystal's structure and ground state.", "r²SCAN can choose the wrong magnetic order, or give one to a crystal that really has none."], "caution": "Some of these results are doubtful; see the notes after them.", "values": {"mean_surface_energy_J_per_m2": 0.52, "ionisation_energy_eV": [5.71, 5.67], "electron_affinity_eV": [4.41, 4.38], "ionisation_energy_hse06_eV": [6.05, 6.01], "electron_affinity_hse06_eV": [4.16, 4.12], "filled_surface_states_above_valence_top_eV": 0.17, "mean_tensile_surface_stress_averaged_over_directions_N_per_m": 0.7, "outer_atoms_move_out_from_slab_middle_A": [{"Mn": -1.51}, {"Mn": -1.51}], "moment_within_spheres_of_topmost_atoms_μB": [{"Mn": 4.31}, {"Mn": 4.33}], "their_moment_within_spheres_in_the_crystal_μB": [{"Mn": 4.3}, {"Mn": 4.3}]}, "structure": {"origin_choice": 2, "cell": {"a": 11.119}, "sites": [["Mn", "8a", 0.125, 0.125, 0.125], ["Sc", "16d", 0.5, 0.5, 0.5], ["Se", "32e", 0.2564, 0.2564, 0.2564]], "relaxed_in": "r²SCAN", "starting_structure": "a calculated one from the Materials Project", "slab": {"atoms": 112, "thickness_A": 22.2, "surface_cell": {"a": 7.86, "b": 15.72, "gamma": 90.0}}}, "ground_state": {"method": "r²SCAN", "program": "dft", "energy_above_hull_meV_per_atom": 0, "magnetic_order": "antiferromagnetic"}, "notes_on_the_results": {"notes": ["Relaxing forms new Mn–Se bonds of 2.67 Å in place of severed ones.", "It moves Mn atoms by up to 2.2 Å, so the values are of a face that has rearranged, and may no longer end as it was cut.", "The remaining notes are on the crystal's structure and ground state.", "Without a U, the gap in r²SCAN of a compound with moments on an open d shell can be several times too narrow."]}, "run_times": {"this_property": ["The learned potential PET-OMat, first guess at the structure, which DFT may not use (28 atoms): 7 s on 4 vCPUs (AMD EPYC).", "The learned potential PET-OMat, screening and relaxations of candidate slabs, 4 runs: from 59 s (at most 96 atoms, 1 face) to 3.6 min (at most 138 atoms, 2 faces) on 16 vCPUs, summing to 8.8 min.", "r²SCAN single point, 21 runs (spin-polarised): from 26 s (28 atoms, 24 k-points) to 11 min (84 atoms, 35 k-points, cell with vacuum) on 16 vCPUs, summing to 60 min.", "r²SCAN single point, 2 runs (spin-polarised, cell with vacuum): 7.2 min (112 atoms, 28 k-points) and 8.3 min (84 atoms, 35 k-points) on 32 vCPUs (AMD EPYC).", "r²SCAN relaxation in a fixed cell, 8 runs (6 k-points, spin-polarised, cell with vacuum): from 2.4 min (56 atoms, 6 steps) to 13 min (112 atoms, 11 steps) on 16 vCPUs (AMD EPYC), summing to 43 min.", "r²SCAN single point with band energies, 5 runs (spin-polarised): from 14 s (28 atoms, 18 k-points, bands at 1 k-point) to 16 min (112 atoms, 6 k-points, bands at 17 k-points, cell with vacuum) on 16 vCPUs (AMD EPYC), summing to 44 min.", "HSE06 single point (28 atoms, 18 k-points, spin-polarised): 53 s on 32 vCPUs (AMD EPYC).", "HSE06 single point, 2 runs (56 atoms, spin-polarised, cell with vacuum): 45 min (2 k-points) and 96 min (6 k-points) on 32 vCPUs (AMD EPYC).", "r²SCAN single point (84 atoms, 6 k-points, spin-polarised, cell with vacuum): 28 min on 16 vCPUs (AMD EPYC).", "HSE06 single point, unfinished, 2 runs (56 atoms, 6 k-points, spin-polarised, cell with vacuum): 6.3 h each on 32 vCPUs (AMD EPYC).", "Together these used 533 vCPU-hours.", "These runs were for 6 cuts of its faces together."]}}